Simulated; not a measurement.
{"formula": "LiAcMgSe3", "space_group": "P2_1/m", "property": "Bader charges", "method": {"name": "r²SCAN, with Bader's analysis of the density", "program": "our DFT code", "known_error": "In our tests on over 100 crystals, our DFT code's and VASP's mean charges of an element differed by 0.01 e in the median, and by about 0.3 e at most, in perchlorates, where our DFT code's match a calculation with all the electrons."}, "notes": ["Sites are numbered by element in the order of the structure's list, and are given only where an element's atoms differ by 0.05 e or more.", "A Bader charge is not an oxidation state: in a salt it's usually smaller, and in an alloy it also counts how the atoms share the space.", "Our own script averages the atoms' charges, and gives any maximum of the density on a bond between two like atoms of a non-metal or metalloid to those atoms.", "The values leave out spin–orbit coupling.", "The remaining notes are on the crystal's structure and ground state.", "The gap in r²SCAN is typically 20 to 30% too narrow, by our tests."], "structure": {"cell": {"a": 8.161, "b": 4.162, "c": 8.996, "beta": 105.68}, "sites": [["Li", "2e", 0.0984, 0.25, 0.0972], ["Mg", "2e", 0.6676, 0.25, 0.6515], ["Ac", "2e", 0.2043, 0.25, 0.7429], ["Se", "2e", 0.1014, 0.25, 0.3703], ["Se", "2e", 0.5546, 0.25, 0.3432], ["Se", "2e", 0.7715, 0.25, 0.9789]], "relaxed_in": "r²SCAN", "starting_structure": "a calculated one from the Alexandria database"}, "values": {"mean_charges_e": {"Li": 0.87, "Mg": 1.68, "Ac": 2.02, "Se": -1.52}, "charges_of_unlike_sites_e": {"Se1": -1.5, "Se2": -1.51, "Se3": -1.56}, "mean_basin_volumes_Å3": {"Li": 3.4, "Mg": 6.4, "Ac": 25.7, "Se": 37.2}}, "ground_state": {"method": "r²SCAN", "program": "our DFT code", "energy_above_hull_meV_per_atom": 47, "magnetic_order": "none"}, "run_times": {"this_property": ["Our DFT code, r²SCAN single point with Bader charges (12 atoms, 144 k-points): 78 s on 4 vCPUs (Intel Xeon)."]}}